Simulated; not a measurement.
{"material": "amorphous Si₆₂B₂₂C₁₀N₆ at 2.080 g/cm³", "family": "covalent amorphous films", "design": {"base": "Si", "second": "C", "second_percent": 10, "third": "B", "third_percent": 22, "fourth": "N", "fourth_percent": 6, "packing": 85}, "nominal_atomic_percent": {"B": 22.0, "C": 10.0, "N": 6.0, "Si": 62.0}, "method": "One cell of this glass, which learned potentials quenched from the melt and DFT then relaxed. One cell's values scatter about the glass's. Springs hindered gas molecules from forming while it was hot, and where there is Si they also hinder any O from bonding to C or H. The density is an input. So fast a quench leaves far more dangling bonds than a real film has, and the composition may really crystallise or unmix. VASP then calculated the cells in r²SCAN+rVV10 at one k-point, without spin. A cell counts as relaxed if no force is over 0.15 eV/Å. A learned potential proposes how the ions follow a strain or a field, and directions in which it slides are pinned. That can leave one cell's modulus a fifth too high. The moduli are Voigt's averages, an upper bound. Neighbours are counted within 0.4 Å of the sum of their covalent radii but not across four-membered rings, and their means are over the atoms other than hydrogen. The mean bond length averages each kind of bond's median, and leaves out bonds to hydrogen. The formation energy is from the elements' crystals and molecules, whose runs had their own cutoff and k-meshes, with no correction. The electrons' responses are plain r²SCAN's. The spectrum is of independent electrons on a finer mesh, with the empty bands raised by HSE06's shift. The index is at 633 nm, from ε∞ in a finite field, with that spectrum's dispersion. A defect's absorption can pull a cell's index below √ε∞.", "check_against_measurements": {"summary": "Against measurements on deposited films, at their measured densities, this method's mean error, and its root-mean-square error in a change, were: Young's modulus 15% high and 31% (9 cases, and 4 with no value); index 31% high and 76% (10 cases, and 7 with no value); dielectric constant κ 4% low and 23% (13 cases, and 1 with no value). Over amorphous materials of all sorts, they were 1% high and 2% for 50 bond lengths, and 1% high and 13% for 53 coordination numbers. The index did no better than predicting no change. No formation energy or thermal conductivity was compared.", "properties": {"Young's modulus": {"bar": "missed, with an error in a change of 31%, against a bar of 22% and 143% for predicting no change", "least_change_taken_as_resolved": "37%"}, "dielectric constant κ": {"bar": "missed, with an error in a change of 23%, against a bar of 15% and 40% for predicting no change", "least_change_taken_as_resolved": "27%"}, "mean bond length": {"bar": "missed, with an error in a change of 2.7% among films, against a bar of 2% and 22% for predicting no change", "least_change_taken_as_resolved": "4%"}, "mean coordination number": {"bar": "missed, with an error in a change of 13% (15% among films), against a bar of 10% and 69% for predicting no change", "least_change_taken_as_resolved": "17%"}}, "failed": {"refractive index": "an error in a change of 76%, against a bar of 3.5% and 18% for predicting no change"}}, "atoms_in_the_cell": {"B": 22, "C": 10, "N": 6, "Si": 62}, "density_g_per_cm3": 2.08, "youngs_modulus_gpa": 108.908, "mean_coordination": 3.84, "mean_bond_length_angstrom": 2.09, "formation_energy_ev_per_atom": 0.27, "pressure_gpa": -2.392, "bulk_modulus_gpa": 67.167, "shear_modulus_gpa": 44.28, "hse06_gap_between_levels_at_gamma_ev": 0.239, "failures": ["It gave no response to a field. Its gap in r²SCAN is under 0.25 eV, which is too narrow for a finite field."], "structure_from_the_learned_potential": {"cubic_cell_side_angstrom": 12.035, "positions_angstrom": {"B": [[2.16, 8.761, 5.35], [2.692, 11.266, 4.034], [5.341, 7.323, 5.889], [9.971, 2.402, 9.784], [6.599, 0.892, 9.49], [9.505, 3.852, 6.164], [4.686, 5.313, 11.23], [3.201, 9.507, 4.234], [8.964, 9.175, 10.787], [10.036, 0.216, 1.616], [7.707, 5.64, 6.134], [5.59, 7.019, 11.309], [2.677, 10.444, 5.617], [9.254, 8.969, 0.434], [8.085, 9.022, 1.624], [8.237, 5.669, 4.469], [5.925, 8.001, 2.397], [6.365, 5.05, 10.796], [1.361, 9.802, 6.578], [9.429, 10.531, 11.728], [12.006, 8.555, 9.472], [11.064, 4.781, 1.14]], "C": [[8.991, 11.732, 0.613], [7.466, 4.948, 12.02], [6.317, 6.275, 6.619], [7.39, 7.689, 1.955], [9.566, 10.425, 10.143], [11.837, 7.682, 10.62], [8.954, 7.766, 11.371], [8.745, 4.835, 7.079], [6.817, 4.901, 9.342], [10.488, 5.25, 12.012]], "N": [[9.272, 3.545, 10.036], [10.5, 1.22, 9.61], [6.629, 0.752, 8.054], [7.824, 0.787, 10.243], [9.779, 6.035, 9.202], [9.084, 2.526, 0.519]], "Si": [[8.566, 4.741, 8.943], [3.104, 5.451, 4.645], [3.969, 5.897, 9.471], [11.561, 10.555, 6.753], [4.53, 3.137, 6.617], [8.095, 1.169, 11.924], [7.448, 6.854, 0.137], [5.902, 9.567, 6.066], [1.628, 8.93, 8.402], [11.889, 11.516, 1.736], [9.362, 1.846, 5.93], [3.552, 11.29, 11.002], [10.958, 0.167, 5.166], [2.265, 3.414, 5.745], [11.297, 3.719, 2.833], [11.513, 6.34, 5.877], [4.147, 10.86, 6.979], [7.03, 4.276, 3.637], [6.187, 0.662, 4.665], [8.564, 7.24, 3.393], [2.76, 5.824, 2.401], [9.083, 4.051, 11.746], [3.542, 2.776, 2.663], [8.077, 10.381, 5.923], [0.693, 8.456, 11.999], [2.258, 6.675, 8.196], [10.459, 9.572, 8.655], [4.161, 4.586, 1.027], [6.459, 4.121, 1.352], [2.383, 7.835, 1.423], [6.583, 7.855, 7.699], [8.013, 10.964, 2.091], [1.507, 10.746, 0.208], [5.065, 8.531, 4.138], [5.163, 7.973, 9.574], [8.827, 8.56, 7.308], [6.025, 1.809, 0.695], [9.406, 10.802, 4.025], [1.287, 5.225, 6.713], [5.602, 5.095, 7.979], [4.669, 7.88, 0.806], [10.18, 4.91, 4.557], [3.294, 7.264, 6.105], [5.848, 11.934, 2.058], [9.617, 2.106, 2.154], [7.962, 2.139, 4.001], [4.622, 10.299, 0.874], [2.729, 10.043, 2.247], [4.839, 3.873, 4.405], [9.837, 6.42, 7.503], [10.449, 8.728, 3.614], [8.201, 0.264, 7.339], [10.333, 6.642, 10.76], [4.127, 0.606, 3.519], [9.23, 0.106, 9.418], [0.112, 8.517, 5.295], [3.712, 9.846, 9.122], [11.08, 9.256, 1.436], [4.973, 1.102, 10.763], [1.351, 2.6, 3.642], [0.883, 0.242, 3.734], [5.33, 0.889, 6.877]]}}, "structure_relaxed_by_dft": {"cubic_cell_side_angstrom": 12.035, "positions_angstrom": {"B": [[2.167, 8.702, 5.366], [2.713, 11.228, 3.95], [5.29, 7.278, 5.956], [9.96, 2.366, 9.734], [6.577, 0.863, 9.507], [9.476, 3.783, 6.164], [4.543, 5.621, 11.347], [3.145, 9.455, 4.157], [9.021, 9.169, 10.845], [10.114, 0.28, 1.516], [7.687, 5.615, 6.161], [5.734, 6.947, 11.246], [2.639, 10.425, 5.563], [9.301, 9.002, 0.483], [8.085, 9.084, 1.64], [8.213, 5.722, 4.494], [5.913, 7.944, 2.393], [6.529, 5.301, 10.809], [1.339, 9.74, 6.557], [9.444, 10.564, 11.702], [11.979, 8.527, 9.469], [11.108, 4.741, 1.135]], "C": [[9.003, 11.748, 0.602], [7.534, 4.994, 12.031], [6.293, 6.233, 6.665], [7.406, 7.722, 1.969], [9.571, 10.416, 10.131], [11.873, 7.634, 10.625], [9.011, 7.766, 11.415], [8.703, 4.779, 7.082], [6.782, 4.906, 9.384], [10.529, 5.211, 11.999]], "N": [[9.263, 3.506, 10.014], [10.477, 1.186, 9.52], [6.621, 0.679, 8.06], [7.82, 0.745, 10.233], [9.72, 6.022, 9.211], [9.088, 2.523, 0.504]], "Si": [[8.533, 4.695, 8.946], [3.175, 5.368, 4.82], [3.907, 5.96, 9.47], [11.549, 10.506, 6.747], [4.46, 3.088, 6.739], [8.067, 1.168, 11.908], [7.556, 6.885, 0.209], [5.836, 9.452, 6.031], [1.591, 8.946, 8.435], [11.923, 11.522, 1.661], [9.368, 1.77, 5.951], [3.6, 11.36, 10.947], [10.961, 0.104, 5.127], [2.19, 3.372, 5.795], [11.276, 3.748, 2.857], [11.507, 6.284, 5.908], [4.107, 10.797, 6.952], [7.083, 4.313, 3.597], [5.815, 1.412, 4.83], [8.548, 7.269, 3.418], [3.548, 6.266, 2.675], [9.114, 4.033, 11.724], [3.511, 2.826, 2.678], [8.037, 10.265, 5.907], [0.714, 8.415, 12.016], [2.137, 6.652, 8.261], [10.418, 9.512, 8.658], [4.234, 4.648, 1.107], [6.494, 4.065, 1.298], [2.47, 7.812, 1.404], [6.551, 7.83, 7.722], [7.996, 11.02, 2.119], [1.544, 10.721, 0.158], [4.928, 8.339, 4.075], [5.152, 7.978, 9.563], [8.781, 8.523, 7.322], [5.973, 1.821, 0.523], [9.361, 10.747, 4.041], [1.195, 5.141, 6.858], [5.547, 5.092, 8.033], [4.752, 7.902, 0.724], [10.148, 4.905, 4.586], [3.264, 7.214, 6.219], [5.863, 11.979, 1.909], [9.621, 2.11, 2.14], [7.991, 2.175, 4.024], [4.694, 10.295, 0.726], [2.802, 10.056, 2.121], [4.917, 3.825, 4.414], [9.812, 6.389, 7.508], [10.468, 8.706, 3.598], [8.162, 0.177, 7.301], [10.346, 6.622, 10.762], [4.171, 0.568, 3.389], [9.199, 0.065, 9.382], [0.103, 8.453, 5.286], [3.712, 9.83, 9.131], [11.149, 9.262, 1.445], [4.804, 1.357, 10.531], [1.312, 2.596, 3.64], [0.877, 0.22, 3.693], [5.227, 0.838, 7.027]]}}, "run_times": ["melt and quenches on learned NEPs in LAMMPS, and an anneal on PET-MAD-S 1.6, 6 runs (100 atoms): 4,458 to 4,557 s each on 4 vCPUs (AMD EPYC).", "r²SCAN+rVV10 relaxation in VASP, 6 runs (100 atoms): 500 to 1,264 s each on 16 vCPUs (AMD EPYC, Intel Xeon).", "r²SCAN response to a field in VASP, with no result, 2 runs: 129 to 2,386 s each on 16 vCPUs (AMD EPYC, Intel Xeon).", "r²SCAN+rVV10 elastic constants in VASP, 6 runs (100 atoms): 752 to 1,922 s each on 16 vCPUs (AMD EPYC, Intel Xeon).", "HSE06 levels in VASP, 4 runs (100 atoms): 88 to 134 s each on 16 vCPUs (AMD EPYC, Intel Xeon).", "r²SCAN optical spectrum in VASP, 4 runs (100 atoms): 376 to 672 s each on 16 vCPUs (AMD EPYC, Intel Xeon).", "r²SCAN response to a field in VASP, 2 runs (100 atoms): 1,163 to 2,848 s each on 16 vCPUs (AMD EPYC, Intel Xeon).", "r²SCAN+rVV10 force constants in VASP, 2 runs (100 atoms): 496 to 569 s each on 16 vCPUs (Intel Xeon)."]}